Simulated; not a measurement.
{"formula": "La6ZnSi2", "space_group": "Immm", "property": "plasma frequency and Fermi velocity", "method": {"name": "r²SCAN", "program": "The DFT code and BoltzTraP2 26.3.1", "known_error": "In our tests on 28 metals, its plasma frequencies missed the measured ones by 13% in the median and were mostly too high, most of all in the magnets Fe and FeSn, at 1.7 and 2.6 times the measured."}, "notes": ["BoltzTraP2 interpolated the bands from 439 irreducible k-points. The sums over the Fermi surface are at 300 K, without spin–orbit coupling. The plasma frequency is Drude's, unscreened. All electrons are taken to have one mean free path λ, which isn't calculated. Correlations that make electrons heavier are left out."], "structure": {"cell": {"a": 10.034, "b": 10.367, "c": 10.523}, "sites": [["La", "8l", 0, 0.199, 0.2503], ["La", "8m", 0.2914, 0, 0.3275], ["La", "8n", 0.2624, 0.1725, 0], ["Zn", "2a", 0, 0, 0], ["Zn", "2c", 0.5, 0.5, 0], ["Si", "4g", 0, 0.3667, 0], ["Si", "4j", 0.5, 0, 0.113]], "relaxed_in": "r²SCAN", "starting_structure": "a calculated one from the Alexandria database"}, "values": {"plasma_frequency_eV": 1.52, "rms_fermi_velocity_1e5_m_per_s": 1.94, "resistivity_times_mean_free_path_1e-16_ohm_m2": 45.1, "lowest_plasma_frequency_eV": 1.13, "highest_plasma_frequency_eV": 1.95, "resistivity_times_mean_free_path_along_best_axis_1e-16_ohm_m2": 29.7, "resistivity_times_mean_free_path_along_worst_axis_1e-16_ohm_m2": 70.1}, "ground_state": {"method": "r²SCAN", "program": "dft", "energy_above_hull_meV_per_atom": 30, "magnetic_order": "none"}, "notes_on_the_results": {"notes": ["The plasma frequency is 1.95 eV along b, 1.36 along c and 1.13 along a, with a root mean square of 1.52. On their own k-mesh, these sums have 0.71 states per eV and atom at the Fermi level.", "The resistivity times λ is 29.7 × 10⁻¹⁶ Ω m² along b, 53.8 along c and 70.1 along a, with a harmonic mean of 45.1."]}, "run_times": {"this_property": ["r²SCAN single point with band energies, 7 runs (18 atoms, 96 k-points): from 24 s (bands at 38 k-points) to 77 s (bands at 320 k-points) on 16 vCPUs (AMD EPYC), summing to 5.8 min.", "BoltzTraP2, band interpolation and Boltzmann transport, 4 runs (18 atoms, 12 bands): from 3 s (38 irreducible k-points) to 4 s (200 irreducible k-points) on 4 vCPUs (AMD EPYC), summing to 14 s.", "Together these used 94 vCPU-minutes."]}}